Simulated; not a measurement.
{"formula": "Pb3ZrTi2O9", "space_group": "Pmm2", "property": "spontaneous polarisation and its reversal", "method": {"name": "r²SCAN, by the Berry phase along a path from a relaxed non-polar structure, at 0 K", "program": "The DFT code, with our own scripts for that structure, the path, the branch and the barrier", "known_error": "In our tests on 22 ferroelectric phases, the polarisation at 0 K was typically 28% from the one measured at finite temperature and usually too high, by half or more in all five with barriers under 5 meV per atom. At worst it was 6.6 times the measured one in SrBi₂Ta₂O₉ and 3.5 times in Sn₂P₂S₆, or 1.9 and 2.3 times other published values, which we took up only after seeing those misses. No measurement tests the barrier or the field."}, "notes": ["The polarisation is the change from the reference, a non-polar structure halfway to the reversed crystal, on the one branch that the Berry phase follows over 7 points of a path from there to the crystal, which are interpolated and not relaxed. It is the charge that this route carries, and one that moves other atoms, or turns whole molecules, can give another size or the opposite sign.", "The reference was relaxed with its symmetry held, and is given with its own axes, origin and order of sites.", "The shifts of the crystal's sites run from the reference to the crystal, and are measured from the mean of the O atoms.", "The reference is the top of the path. Another route could be easier.", "The ideal field comes from the path's steepest slope of the energy against the polarisation, with the whole crystal turning over at once. Real crystals switch at far lower fields, by moving the walls between domains, if they don't break down first.", "Where a cation has a lone pair, as Pb, Bi and Sn can, r²SCAN can greatly overstate the polar distortion, as it did in PbTiO₃ and Sn₂P₂S₆.", "The values leave out spin–orbit coupling.", "The remaining notes are on the crystal's structure and ground state.", "The gap in r²SCAN is typically 20 to 30% too narrow, by our tests."], "values": {"spontaneous_polarisation_μC_per_cm2": 100, "switching_barrier_upper_bound_meV_per_atom": 43.8, "polar_well_depth_upper_bound_meV_per_atom": 43.8, "ideal_switching_field_upper_bound_MV_per_cm": 7.9, "its_components_along_the_axes_μC_per_cm2": {"c": -100}, "quanta_between_branches_μC_per_cm2": {"c": 34.3}, "shifts_along_the_polarisation_Å": {"Pb1": 0.64, "Pb2": 0.63, "Zr": 0.38, "Ti": 0.41, "O1": -0.07, "O2": -0.03, "O3": 0.15, "O4": 0.01, "O5": -0.02, "O6": -0.01}, "reference_band_gap_eV": 1.96, "reference_energy_above_the_crystal_meV_per_atom": 43.8, "reference_structure": {"space_group": "P4/mmm", "cell": {"a": 4.031, "c": 11.974}, "sites": [["Pb", "1a", 0, 0, 0], ["Pb", "2g", 0, 0, 0.32], ["Zr", "1d", 0.5, 0.5, 0.5], ["Ti", "2h", 0.5, 0.5, 0.1626], ["O", "1c", 0.5, 0.5, 0], ["O", "2e", 0, 0.5, 0.5], ["O", "2h", 0.5, 0.5, 0.3216], ["O", "4i", 0, 0.5, 0.1624]]}}, "structure": {"cell": {"a": 3.966, "b": 11.793, "c": 4.366}, "sites": [["Pb", "1a", 0, 0, 0], ["Pb", "2g", 0, 0.3251, 0.001], ["Zr", "1d", 0.5, 0.5, 0.5586], ["Ti", "2h", 0.5, 0.1622, 0.5511], ["O", "1b", 0, 0.5, 0.661], ["O", "1c", 0.5, 0, 0.6528], ["O", "1d", 0.5, 0.5, 0.1112], ["O", "2g", 0, 0.1626, 0.6436], ["O", "2h", 0.5, 0.163, 0.1515], ["O", "2h", 0.5, 0.3231, 0.6486]], "relaxed_in": "r²SCAN", "starting_structure": "a calculated one from the Materials Project"}, "ground_state": {"method": "r²SCAN", "program": "dft", "energy_above_hull_meV_per_atom": 23, "magnetic_order": "none"}, "notes_on_the_results": {"notes": ["The path has a gap at every point that was calculated."]}, "run_times": {"this_property": ["r²SCAN relaxation, 2 runs (15 atoms, 50 k-points): 9 s (2 steps) and 75 s (11 steps) on 4 vCPUs (AMD EPYC).", "r²SCAN single point (15 atoms, 196 k-points): 6 s on 4 vCPUs (AMD EPYC).", "r²SCAN single point with band energies, 2 runs (15 atoms, 50 k-points): 6 s (bands at 3 k-points) and 14 s (bands at 40 k-points) on 4 vCPUs (AMD EPYC).", "r²SCAN single point with Berry-phase polarisation, 7 runs (15 atoms, 243 k-points): 43 s to 3.0 min each on 4 vCPUs, summing to 12 min.", "Together these used 57 vCPU-minutes."]}}